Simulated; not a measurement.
{"formula": "FeNi2Zn", "space_group": "I4/mmm", "property": "magnetic moments under pressure", "method": {"name": "r²SCAN, from cells of slightly less and more volume with the shape and atoms relaxed, at 0 K", "program": "dft", "known_error": "In our tests of r²SCAN on three strongly magnetic metals, the net moment's fall with pressure was within 12% of the measured one in two of them, but three times too small in YFe₂, and in 29 crystals whose d ln m/d ln V was 1 or more, another meta-GGA found no magnetic order in half, and typically differed by a factor of two in the rest."}, "notes": ["The remaining notes are on the crystal's structure and ground state.", "r²SCAN puts the magnetic metals Cr, Fe and Co too low in energy beside many of their compounds, so one that has been made can seem unstable, most of all where that element is among its competing phases.", "r²SCAN can give a metal moments that are too large, or that the real one lacks, and can choose the wrong order."], "values": {"log_moment_slope_with_log_volume": 0.46, "hydrostatic_bulk_modulus_GPa": 182}, "structure": {"cell": {"a": 3.713, "c": 6.645}, "sites": [["Fe", "2a", 0, 0, 0], ["Ni", "4d", 0, 0.5, 0.25], ["Zn", "2b", 0, 0, 0.5]], "relaxed_in": "r²SCAN", "starting_structure": "a calculated one from the Alexandria database"}, "ground_state": {"method": "r²SCAN", "program": "dft", "energy_above_hull_meV_per_atom": 13, "magnetic_order": "ferromagnetic"}, "notes_on_the_results": {"notes": ["With 2% less and more volume (steps of 0.02 in ln V), and the shape and atoms relaxed, in the same magnetic order, the pressure changes by +3.81 and −3.47 GPa, which is a bulk modulus of 182 GPa. Each 1% of volume changes a by 0.40% and c by 0.20%.", "The integral of the spin density's size, which is 1.22 μB per atom, changes by −0.94% when squeezed and by +0.91% when stretched, so d ln m/d ln V is 0.46. The net moment changes by −0.027 and +0.026 μB per formula unit."]}, "run_times": {"this_property": ["r²SCAN relaxation in a fixed cell, 5 runs (4 atoms, 4,500 k-points, spin-polarised, 1 step): 12 to 14 s each on 16 vCPUs (AMD EPYC), summing to 67 s."]}}